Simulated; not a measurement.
{"formula": "Rb2KPdO2", "space_group": "Pnnm", "property": "band gap", "method": {"name": "HSE06, without phonons or spin–orbit coupling", "program": "dft", "known_error": "In our one test on a magnet of a 4d or 5d metal HSE06's gap was about 2 eV wider than the measured one, and in 44 magnetic insulators of 3d metals it missed by 0.7 eV on average."}, "notes": ["Whether the gap is direct is judged in the zone of the magnetic cell, which is twice as large as the crystal's primitive cell and folds its bands.", "The remaining notes are on the crystal's structure and ground state.", "r²SCAN+rVV10 can choose the wrong magnetic order, or give one to a crystal that really has none."], "caution": "Some of these results are doubtful; see the notes after them.", "values": {"band_gap_eV": 1.83, "gap_type": "indirect", "least_direct_gap_eV": 1.9, "sizes_of_the_largest_moments_within_atomic_spheres_μB": {"Pd": 0.51, "O": 0.21}}, "structure": {"cell": {"a": 5.994, "b": 10.816, "c": 4.311}, "sites": [["Rb", "4g", 0.3793, 0.2393, 0], ["K", "2a", 0, 0, 0], ["Pd", "2c", 0, 0.5, 0], ["O", "4g", 0.2644, 0.6045, 0]], "relaxed_in": "r²SCAN+rVV10", "starting_structure": "a calculated one from the Alexandria database"}, "ground_state": {"method": "r²SCAN+rVV10", "program": "dft", "energy_above_hull_meV_per_atom": 85, "band_gap_eV": 0.31, "magnetic_order": "antiferromagnetic"}, "notes_on_the_results": {"notes": ["HSE06 can hold up moments and open a false gap in a compound of a 4d or 5d metal that is really a metal, as many ruthenates and molybdates are.", "The remaining notes are on the crystal's structure and ground state.", "A non-collinear magnetic order, of which none was calculated, is likely to be lower."]}, "run_times": {"this_property": ["HSE06 single point with band energies (24 atoms, 16 k-points, bands at 6 k-points, spin-polarised): 82 s on 32 vCPUs (Intel Xeon)."]}}